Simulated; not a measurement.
{"formula": "Sc3HfNi4", "space_group": "I4/mmm", "property": "relaxed structure and formation energy", "method": {"name": "r²SCAN", "program": "dft", "known_error": "On alloys and other crystals with few anions or none in our tests, it missed measured formation enthalpies by 0.05 eV per atom and volumes by 1.5% on average. Its competing phases and elements may have used any of our builds. Put on one zero, their energies agreed within 0.13 meV per atom in nine of ten, but about one magnetic run in fifty ended in another state."}, "notes": ["A learned potential took the relaxation's first steps, and DFT finished it. No distortion of lower symmetry was looked for, except any that an order of spins or orbitals brings, so the crystal may be unstable against one.", "The values with spin–orbit coupling rest on a further run, with no atom moved. All the others leave it out.", "The hull is built from a list of measured and predicted phases of these elements, in the same method. Most of those were relaxed by a learned potential and then loosely by DFT, which in a few left the potential's cell as it was.", "In our tests the cohesive energies of 22 transition metals missed by 0.4 eV per atom on average, and a compound carries its elements' errors in proportion.", "The states at the Fermi level are averaged over about 0.1 eV.", "A label such as Sc1 counts that element's sites, in the structure's order.", "The formation energy is relative to hcp Sc (ferromagnetic in r²SCAN, unlike the real metal; the moments lower that metal by about 40 meV per Sc atom), hcp Hf and ferromagnetic fcc Ni.", "Our list of phases has no other structure of this formula, so none was compared."], "values": {"formation_energy_eV_per_atom": -0.456, "energy_above_hull_meV_per_atom": 19, "cohesive_energy_eV_per_atom": 5.09, "band_gap_eV": 0.0, "states_at_fermi_level_per_eV_per_atom": 0.7, "unenhanced_sommerfeld_coefficient_mJ_per_K2_per_mol_of_atoms": 1.64, "density_g_per_cm3": 7.26, "volume_Å3_per_atom": 15.67, "magnetic_order": "none", "formation_energy_with_spin_orbit_eV_per_atom": -0.458, "band_gap_with_spin_orbit_eV": 0.0, "states_at_fermi_level_with_spin_orbit_per_eV_per_atom": 0.7, "dimensions_of_bonding": 3, "is_polar": false, "nearest_neighbours_Å": {"Hf–Ni": 2.7, "Sc–Ni": 2.7}, "neighbours": {"Sc1": "8 Ni at 2.70 Å, 2 Sc at 3.15 Å and 4 Hf at 3.15 Å", "Sc2": "8 Ni (4 at 2.76 and 4 at 2.77 Å), 5 Sc at 3.15 Å and 1 Hf at 3.17 Å", "Hf": "8 Ni at 2.70 Å and 6 Sc (4 at 3.15 and 2 at 3.17 Å)", "Ni": "6 Sc (2 at 2.70, 2 at 2.76 and 2 at 2.77 Å), 2 Hf at 2.70 Å and 5 Ni (1 at 3.04 and 4 at 3.15 Å)"}, "lowest_mixture_of_other_formulas": [{"formula": "ScNi", "space_group": "Pm-3m", "share_of_atoms": 0.75, "formation_energy_eV_per_atom": -0.466, "structure_is_from": "the Materials Project"}, {"formula": "HfNi", "space_group": "Cmcm", "share_of_atoms": 0.25, "formation_energy_eV_per_atom": -0.5, "structure_is_from": "the Materials Project"}], "energy_above_that_mixture_meV_per_atom": 19}, "structure": {"cell": {"a": 4.456, "c": 12.627}, "sites": [["Sc", "2a", 0, 0, 0], ["Sc", "4e", 0, 0, 0.2491], ["Hf", "2b", 0, 0, 0.5], ["Ni", "8g", 0, 0.5, 0.1204]], "relaxed_in": "r²SCAN", "before_relaxation": {"source": "a calculated one from the Alexandria database", "space_group": "I4/mmm", "cell": {"a": 4.485, "c": 12.706}, "sites": [["Sc", "2a", 0, 0, 0], ["Sc", "4e", 0, 0, 0.2493], ["Hf", "2b", 0, 0, 0.5], ["Ni", "8g", 0, 0.5, 0.1207]]}}, "notes_on_the_results": {"notes": ["The relaxed crystal is itself among the listed phases, one from Alexandria.", "No lower state came from starting with parallel or opposed spins."]}, "run_times": {"relaxation_and_ground_state": ["The learned potential PET-OMat, first guess at the structure, which DFT may not use (8 atoms): 12 s on 4 vCPUs (AMD EPYC).", "r²SCAN single point, 12 runs: from 7 s (8 atoms, 243 k-points, light settings) to 35 s (16 atoms, 128 k-points, spin-polarised, light settings) on 4 vCPUs (AMD EPYC), summing to 3.4 min.", "r²SCAN relaxation (8 atoms, 288 k-points, 4 steps): 15 s on 4 vCPUs (AMD EPYC).", "r²SCAN single point with band energies (8 atoms, 400 k-points, bands at 172 k-points): 25 s on 4 vCPUs (AMD EPYC).", "r²SCAN single point with density of states (8 atoms, 147 k-points, 1,176-point k-mesh for the density of states): 14 s on 4 vCPUs (AMD EPYC).", "r²SCAN+SOC single point with density of states (8 atoms, 147 k-points, 1,176-point k-mesh for the density of states): 15 s on 16 vCPUs (AMD EPYC).", "Together these used 22 vCPU-minutes."]}}